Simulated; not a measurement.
{"formula": "Pb2HgNpO6", "space_group": "R3", "property": "Mössbauer parameters", "of": {"nucleus": "237Np"}, "method": {"name": "r²SCAN", "program": "dft", "known_error": "In our tests its isomer shifts missed 6 measured ones by 6 mm/s on average, of a range of 92."}, "notes": ["The parameters are for atoms at rest. They are calculated with harder PAW data than usual. Velocities are for the γ ray of 59.54 keV. The coupling is eQVzz, for the ground level's tabulated quadrupole moment Q of +3886 mb (Stone, IAEA, INDC(NDS)-0833, 2021).", "The isomer shift is against NpAl₂, from the density at the nucleus by a straight line that is fitted to the measured shifts of 6 sites. So few sites, of which only one is in a metal, make the known error itself unsure. The one of Np(VI) was missed by 16 mm/s when it was left out of the fit. We haven't compared this nucleus's calculated couplings with measured ones.", "Spin–orbit coupling is left out, which can move the gradients at and beside Pb, Hg and Np. In our tests it moved some heavy elements' by next to nothing, and Bi's in Bi₂Se₃ by over half.", "The gradients are those of the magnetic state, whose order, uneven filling of the orbitals or slight distortion can give a site a gradient or an asymmetry that the structure's symmetry forbids.", "The line was fitted to shifts from −57 to +35 mm/s, so one outside that range may be further off.", "The remaining notes are on the crystal's structure and ground state.", "A partly filled 5f shell has several states in r²SCAN, and a calculation can end in one that is up to 0.1 eV per atom above the lowest, with another gap and another ranking of the magnetic orders.", "The ground state's moments on neptunium are the spins alone, without the orbital moments that spin–orbit coupling brings. The real moments on neptunium, and their order, may be quite different, or they may vanish.", "r²SCAN puts the filled 5f levels of neptunium too high and the empty ones too low, so the real gap may be much wider than r²SCAN's, as it was by 1.5 to 2 eV in our tests of three dioxides.", "With spin–orbit coupling a gap in r²SCAN is usually too narrow, so it needn't be nearer the real one than the gap without.", "r²SCAN can choose the wrong magnetic order, or give one to a crystal that really has none."], "values": {"sites": {"Np": {"isomer_shift_mm_per_s": -60, "quadrupole_coupling_mm_per_s": null}}}, "structure": {"cell": {"a": 6.082, "c": 14.751}, "sites": [["Pb", "3a", 0, 0, 0], ["Pb", "3a", 0, 0, 0.4915], ["Hg", "3a", 0, 0, 0.2293], ["Np", "3a", 0, 0, 0.7178], ["O", "9b", 0.0101, 0.4184, 0.4553], ["O", "9b", 0.0965, 0.7171, 0.2959]], "relaxed_in": "r²SCAN", "starting_structure": "a calculated one from the Alexandria database"}, "ground_state": {"method": "r²SCAN", "program": "dft", "energy_above_hull_meV_per_atom": 65, "magnetic_order": "antiferromagnetic"}, "notes_on_the_results": {"notes": ["At Np the calculation gives a quadrupole coupling eQVzz of +17.11 mm/s, from Vzz = +8.74 along c and η = 0, with Vzz in 10²¹ V/m².", "No quadrupole coupling is given as a value, since the f shell may be partly filled, and this calculation can't be relied on for which of its orbitals are filled.", "No hyperfine field is given, since at Np it usually comes mostly from the 5f electrons' orbital moment, which needs spin–orbit coupling."]}, "run_times": {"this_property": ["r²SCAN single point with electric field gradients (20 atoms, 108 k-points, spin-polarised, 800 eV cutoff): 1.9 min on 16 vCPUs (Intel Xeon)."]}}